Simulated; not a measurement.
{"formula": "CaMoO4", "space_group": "I4_1/a", "property": "point defect", "of": {"defect": "Li on Ca's site"}, "method": {"name": "HSE06 supercell at one k-point, with the atoms relaxed from where r²SCAN left them after a search in PBEsol, and corrected for its size, with r²SCAN's changes of energy in a larger supercell of 144 atoms", "program": "VASP 6.6.1, with our DFT code for the band gap and the permittivities, and pydefect 0.10.1 for the correction", "known_error": "Only two deep acceptors' levels were checked, which were 0.06 and 0.13 eV deeper than measured; it binds localised holes less deeply than our study in r²SCAN, by up to 2 eV in the widest gaps; those tests had no larger supercell and no relaxation in the hybrid."}, "notes": ["Charges from +1 to −1 were calculated, in a supercell of 60 atoms whose images lie 10.0 Å apart. There, at one mean-value k-point, away from Γ, VASP relaxed 14 defect structures with PBEsol, and then, with r²SCAN, the best at each charge that the defect held. A relaxation stops, often at its first step in the second functional, once it is predicted to gain under 4 meV more in the first or 8 meV in the second, and that gain is counted. One that runs out of steps may have up to 50 meV left. The size correction (after Kumagai and Oba) uses a static permittivity of 9.5 to 11.6 by axis.", "This Li has no valence electron left to give once the defect's charge is −1, so at +1 the further holes are on the host's atoms. Only the nearest neighbours are listed, so longer bonds may be left out.", "In such a compound of Mo, HSE06's gap may be too wide as well as too narrow, and the levels' depths err with it.", "The remaining notes are on the crystal's structure and ground state.", "In a wide-gap oxide of Ti, V, Nb, Ta, Mo or W, the gap in r²SCAN is typically 0 to 15% below the measured edge of absorption, by our tests."], "caution": "The crystal's structure or ground state is in some doubt; see the notes after the results.", "structure": {"origin_choice": 2, "cell": {"a": 5.226, "c": 11.382}, "sites": [["Ca", "4a", 0, 0.25, 0.125], ["Mo", "4b", 0, 0.25, 0.625], ["O", "16f", 0.1505, 0.0075, 0.7098]], "relaxed_in": "r²SCAN", "starting_structure": "a measured one from the Crystallography Open Database"}, "values": {"host_band_gap_eV": 5.06, "stable_charges": [1, -1], "transition_levels": [{"charges": "+1/-1", "above_valence_band_eV": 1.07, "below_conduction_band_eV": 3.99}]}, "ground_state": {"method": "r²SCAN", "program": "our DFT code", "energy_above_hull_meV_per_atom": 0, "magnetic_order": "none"}, "notes_on_the_results": {"notes": ["VASP then relaxed the perfect cell and three of the defect's structures in HSE06, on the same lattice. The perfect cell's atoms moved by up to 0.02 Å, which gained 0.24 eV, and the defect's structures were given the same moves beforehand. The valence-band top is the perfect cell's highest level, moved by r²SCAN's step from its k-point to the true top. The gap of 5.06 eV is HSE06's by our DFT code on r²SCAN's structure, plus the 0.18 eV by which relaxing widened it at the cell's k-point.", "With r²SCAN, VASP also relaxed the states that are stable or nearly so in a larger supercell, of 144 atoms whose images lie 12.5 Å apart, and corrected them likewise. That changed their energies by +0.09 eV at +1, +0.01 eV at 0 and +0.02 eV at −1. HSE06 wasn't run in that cell, and its energies at those charges are given the same changes.", "As the Fermi level rises through the gap, the defect's charge goes from +1 to −1. (+1/−1) lies 1.07 eV above the valence-band top and 3.99 eV below the conduction-band bottom. It takes more than one electron at once (negative U), and there the charge 0 lies 0.36 eV higher.", "Counting from the valence-band top, the study from r²SCAN's energies, in HSE06's gap of 4.88 eV on r²SCAN's structure, has (+1/0) at 0.92 eV; (0/−1) at 0.94 eV. That study's energy at a charge of 0 isn't plain r²SCAN's, whose self-interaction tends to spread a carrier. The trapped hole's energy is taken from its orbital, as calculated in the same structure without that carrier.", "At a charge of −1, it has 4 O at 2.01 to 2.62 Å, where Ca had 8 O at 2.45 to 2.48 Å (of which 4 O are now 2.85 to 3.17 Å away), and lies 0.7 Å off the site. At a charge of +1, it has 4 O at 2.03 to 2.58 Å, where Ca had 8 O at 2.45 to 2.48 Å (of which 4 O are now 2.74 to 2.83 Å away), and lies 0.6 Å off the site, and one O atom has moved 1.0 Å off its site, and two O have formed a bond of 1.45 Å.", "The defect's own relaxation in HSE06 gained 0.04 eV at +1, 0.02 eV at 0 and 0.01 eV at −1. With self-interaction taken out, the study in r²SCAN traps a hole 0.94 eV from the valence-band top, at a charge of 0. Methods can differ by half an eV or more on such a carrier, even on one structure.", "The following capture's numbers are only for information, and aren't settled, since one of its two states isn't counted as stable. At a charge of 0 the defect can capture an electron from the conduction-band bottom, which frees 4.36 eV. The atoms then move, by 2.9 amu^½ Å in mass-weighted distance, and give 1.28 eV to phonons, so the emission peaks at 3.07 eV. Of that relaxation, 0.30 eV is the correction for the cell's size, mostly for the ions' polarisation beyond it. The motion and its forces are only those within the cell. By the forces that set off that motion, the phonons' mean energy is 68 meV, and so the Huang–Rhys factor is 19. That makes the band 0.69 eV wide at half its height in the cold, and 0.75 eV at 300 K. The two states' parabolas cross 1.8 eV up, which is the classical barrier to capture without light. Any error in HSE06's gap passes into these energies. This capture is at the level (0/−1), 0.71 eV above the valence-band top and 4.36 eV below the conduction-band bottom. That isn't among the levels above, since the state at a charge of 0 misses being stable by 0.36 eV where it comes nearest. In that state, with one unpaired electron and 81% of the atoms' spin on two O, it has 4 O at 2.03 to 2.57 Å, where Ca had 8 O at 2.45 to 2.48 Å (of which 4 O are now 2.81 to 3.18 Å away), and lies 0.6 Å off the site.", "The remaining notes are on the crystal's structure and ground state.", "Learned potentials relaxed some other structures of this formula and put them higher, and DFT didn't calculate them, so one may still be lower."]}, "run_times": {"this_property": ["Our DFT code, r²SCAN single point (12 atoms, 75 k-points): 8 s on 4 vCPUs (AMD EPYC).", "Our DFT code, HSE06 single point with band energies (12 atoms, 32 k-points, bands at 2 k-points): 21 s on 16 vCPUs (AMD EPYC).", "Our DFT code, r²SCAN single point with band energies (12 atoms, 128 k-points, bands at 4 k-points): 6 s on 4 vCPUs (AMD EPYC).", "Our DFT code, r²SCAN DFPT Γ-point phonons, permittivity and Born charges with their ground state (12 atoms, 75 k-points, further k-points of its own for the field's response): 16 s on 16 vCPUs (AMD EPYC).", "pydefect, finite-size charge corrections, 31 runs: 1 to 4 s each on 4 vCPUs, summing to 72 s.", "Its runs, timed or not, include those on the perfect crystal, and the semilocal search for the defect's structures."]}}